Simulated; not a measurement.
{"formula": "KTmSe2", "space_group": "R-3m", "property": "orbital make-up of the electronic states", "method": {"name": "r²SCAN+rVV10, with Löwdin's projections of the states", "program": "our DFT code", "known_error": "In our tests on 61 crystals, our DFT code and VASP agreed within 0.05 eV on a centre and 1 point on a share nine times in ten, but another choice of orbitals often changes a share by 10 to 60% of itself, and typically moves a centre by 0.1 eV, or by 0.3 for an early metal's d and 0.7 for a metal's p."}, "notes": ["Our DFT code projects the states on free atoms' orbitals, made orthogonal by Löwdin's method, and our own script averages over energy, so counts and shares are approximate.", "A shell's centre is the mean energy of the middle 80% of its filled states, over all its element's atoms, and its marks are the means around their 10% and 90% points. Its count includes its share of the bonds, so a formally empty shell has one too.", "Energies are from the valence-band top, and states are counted down to −17 eV. A shell may have gaps between its marks, so its centre is a mean and needn't be a level. Weight in a distant band can pull a mark far out, and the centre too.", "The shares of the highest filled and the lowest empty state are means over any states that are degenerate with them. Those within 0.3 eV can differ, since a flatter band nearby can outweigh that state.", "The rest of the states lies in shells that aren't named, such as most elements' outer s, or in no orbital, as between the atoms. Most metals' empty p shells aren't projected on, so their neighbours' counts and shares take in part of that weight.", "The d shell of Tm is wide enough to take in part of the neighbours' states, so its weight in the filled states can be too high.", "These states are calculated without spin–orbit coupling, which would split Se 4p.", "The remaining notes are on the crystal's structure and ground state.", "Tm is calculated as trivalent, with its 4f electrons held in the core, so their moment and levels are left out. Its PAW file is pslibrary's, regenerated with an added f projector that was set by agreement with VASP.", "Tm's empty 4f level may really lie below the conduction band, and narrow the gap.", "The gap in r²SCAN+rVV10 is usually too narrow, unless a real 4f level lies inside it."], "values": {"filled_shells": {"K 3p": {"electrons_per_atom": 6.0, "centre_eV": -13.26, "lower_mark_eV": -13.4, "upper_mark_eV": -12.9}, "Tm 5d": {"electrons_per_atom": 1.8, "centre_eV": null, "lower_mark_eV": null, "upper_mark_eV": -1.3}, "Se 4p": {"electrons_per_atom": 4.9, "centre_eV": -1.69, "lower_mark_eV": -3.0, "upper_mark_eV": -0.7}}, "shares_within_0.3_eV_of_the_valence_band_top_percent": {"Se 4p": 96, "Tm 5d": 3, "the rest": 2}, "shares_within_0.3_eV_of_the_conduction_band_bottom_percent": {"Tm 5d": 75, "Se 4p": 8, "the rest": 18}, "shares_of_the_highest_filled_state_percent": {"Se 4p": 99, "the rest": 1}, "shares_of_the_lowest_empty_state_percent": {"Tm 5d": 76, "Se 4p": 6, "the rest": 18}}, "structure": {"cell": {"a": 4.112, "c": 22.631}, "sites": [["K", "3a", 0, 0, 0], ["Tm", "3b", 0, 0, 0.5], ["Se", "6c", 0, 0, 0.235]], "relaxed_in": "r²SCAN+rVV10", "starting_structure": "a calculated one from the Alexandria database"}, "ground_state": {"method": "r²SCAN+rVV10", "program": "our DFT code", "energy_above_hull_meV_per_atom": 0, "magnetic_order_without_4f_moments": "none"}, "notes_on_the_results": {"notes": ["Part of Tm 5d lies far down, among the s bands, which pull its lower mark down to −11.6 eV, and can pull its centre too, which comes out at −2.97 eV, so neither is given as a value.", "The highest energy at which K 3p holds most of the states is −13.13 eV, and the next band begins 0.65 eV above that."]}, "run_times": {"this_property": ["Our DFT code, r²SCAN+rVV10 single point with density of states (4 atoms, 7×7×7 k-mesh, 16×16×16 k-mesh for the density of states): 17 s on 16 vCPUs (Intel Xeon)."]}}